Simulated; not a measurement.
{"material": "amorphous Ta₄₀Zr₄₀Ge₂₀ oxide", "family": "optical oxide films and glasses", "design": {"base": "Zr", "second": "Ta", "second_percent": 40, "third": "Ge", "third_percent": 20, "fourth": null, "fourth_percent": 0}, "nominal_atomic_percent": {"Ge": 6.25, "O": 68.75, "Ta": 12.5, "Zr": 12.5}, "method": "One cell of this glass, which learned potentials quenched from the melt and DFT then relaxed. One cell's values scatter about the glass's. Springs kept the hot anions from pairing. So fast a quench leaves more disorder than a real glass has, and the composition may really crystallise or unmix. VASP then calculated the cells in r²SCAN+rVV10 at one k-point, without spin. A learned potential proposes how the ions follow a strain or a field, and directions in which it slides are pinned. That can leave one cell's modulus a fifth too high. The moduli are Voigt's averages, an upper bound. Neighbours are counted within 1.32 times the cation's usual distance to its three nearest anions, and their means are over the cations. The mean bond length averages each kind of bond's median. The formation energy is from the elements' crystals and molecules, with no correction. The electrons' responses are plain r²SCAN's. The spectrum is of independent electrons on a finer mesh, with the empty bands raised by HSE06's shift. Tauc's line is fitted where α is 30,000 to 200,000 per cm, and no gap is given where it ends well below the cells' lowest transitions. The index is at 633 nm, from ε∞ in a finite field, with that spectrum's dispersion.", "check_against_measurements": {"summary": "Against measurements on dense films and bulk glasses of oxides and oxynitrides, this method's mean error, and its root-mean-square error in a change, were: density 1% low and 5% (45 cases); Young's modulus 18% low and 21% (29 cases); index 1% high and 3% (34 cases); dielectric constant κ 3% low and 37% (76 cases); Tauc gap 13% low and 23% (31 cases, and 1 with no value). Over amorphous materials of all sorts, they were 1% high and 2% for 50 bond lengths, and 1% high and 13% for 53 coordination numbers. No formation energy or thermal conductivity was compared.", "properties": {"density": {"bar": "met", "least_change_taken_as_resolved": "12%"}, "Young's modulus": {"bar": "missed, with an error in a change of 21% (23% among films), against a bar of 11% and 64% for predicting no change", "least_change_taken_as_resolved": "26%"}, "refractive index": {"bar": "missed, with an error in a change of 4.1% among films, against a bar of 3.5% and 19% for predicting no change", "least_change_taken_as_resolved": "7%"}, "dielectric constant κ": {"bar": "missed, with an error in a change of 37% (45% among films), against a bar of 15% and 90% for predicting no change", "least_change_taken_as_resolved": "57%"}, "Tauc gap": {"bar": "missed, with an error in a change of 23%, against a bar of 9% and 39% for predicting no change", "least_change_taken_as_resolved": "26%"}, "mean bond length": {"bar": "missed, with an error in a change of 2.7% among films, against a bar of 2% and 22% for predicting no change", "least_change_taken_as_resolved": "4%"}, "mean coordination number": {"bar": "missed, with an error in a change of 13% (15% among films), against a bar of 10% and 69% for predicting no change", "least_change_taken_as_resolved": "17%"}}}, "known_limit": "In the comparison with measurements, five of nine films with much La or Zr had a calculated κ of 1.6 to 1.8 times the measured one, though two of LaLuO₃ had a third too little. So a rise in κ that comes from adding either may not be real.", "atoms_in_the_cell": {"Ge": 6, "O": 66, "Ta": 12, "Zr": 12}, "density_g_per_cm3": 6.36, "youngs_modulus_gpa": 99.925, "mean_coordination": 5.8, "mean_bond_length_angstrom": 2.024, "formation_energy_ev_per_atom": -2.997, "bulk_modulus_gpa": 56.866, "shear_modulus_gpa": 41.39, "failures": [], "structure_from_the_learned_potential": {"cubic_cell_side_angstrom": 10.788, "positions_angstrom": {"Ge": [[9.712, 9.17, 2.726], [2.392, 5.976, 0.431], [2.608, 1.669, 7.509], [9.865, 3.435, 9.104], [3.144, 8.76, 10.392], [7.31, 2.443, 1.042]], "O": [[6.996, 9.739, 8.39], [10.271, 7.601, 2.163], [3.943, 6.441, 4.728], [2.292, 1.811, 5.769], [5.359, 0.815, 8.988], [2.507, 7.185, 9.994], [6.868, 7.038, 4.84], [9.821, 7.444, 5.124], [5.381, 8.311, 3.011], [0.768, 3.653, 8.948], [8.712, 2.408, 2.119], [0.886, 5.104, 0.337], [3.276, 9.723, 3.697], [7.393, 2.398, 4.527], [5.768, 4.451, 8.657], [1.71, 10.15, 5.631], [4.699, 9.096, 9.762], [2.47, 6.492, 2.06], [6.541, 3.913, 0.425], [9.41, 1.817, 8.537], [3.497, 4.654, 10.739], [3.083, 4.157, 5.918], [1.309, 1.138, 8.519], [5.021, 1.469, 5.768], [1.193, 8.775, 7.645], [3.644, 0.231, 7.323], [7.35, 8.928, 10.774], [9.558, 10.567, 1.715], [1.712, 7.689, 5.046], [7.942, 6.425, 1.694], [1.814, 9.843, 10.069], [0.572, 5.975, 6.961], [2.733, 3.469, 2.081], [3.33, 3.021, 8.373], [5.666, 4.697, 6.073], [9.033, 6.89, 10.099], [9.771, 4.988, 2.746], [5.245, 10.579, 1.097], [4.993, 9.672, 5.832], [10.239, 10.525, 6.919], [3.577, 1.356, 3.645], [0.284, 2.208, 0.383], [7.571, 10.457, 5.958], [1.35, 4.961, 4.425], [9.032, 5.051, 5.284], [4.668, 3.746, 3.802], [10.411, 9.775, 4.218], [0.244, 2.518, 3.447], [3.407, 6.082, 7.487], [8.878, 4.537, 8.112], [5.158, 5.889, 2.37], [9.051, 4.158, 10.57], [1.367, 0.361, 2.151], [3.188, 8.957, 1.355], [9.751, 9.644, 9.543], [9.624, 2.288, 5.713], [6.012, 6.512, 10.548], [7.546, 6.805, 8.082], [6.099, 0.144, 3.604], [8.063, 8.637, 3.154], [5.79, 2.289, 2.049], [7.264, 4.763, 3.601], [9.507, 8.177, 7.412], [7.403, 1.092, 10.769], [7.073, 1.69, 7.318], [3.146, 1.531, 0.288]], "Ta": [[8.85, 1.108, 6.835], [3.351, 0.054, 5.246], [8.349, 8.364, 8.984], [0.21, 8.857, 5.841], [10.639, 1.361, 1.951], [5.728, 1.922, 4.034], [5.709, 5.53, 4.387], [5.834, 0.263, 7.241], [6.137, 10.452, 10.295], [2.09, 5.944, 5.866], [0.566, 10.135, 8.693], [4.342, 4.509, 7.455]], "Zr": [[8.682, 6.486, 3.706], [9.102, 3.432, 4.031], [9.873, 5.862, 0.92], [6.582, 9.243, 4.545], [3.376, 0.239, 1.84], [3.403, 7.77, 3.25], [6.429, 7.571, 1.327], [9.33, 6.136, 6.916], [2.333, 3.252, 4.078], [4.689, 4.078, 1.642], [7.275, 5.273, 9.631], [2.041, 3.05, 10.483]]}}, "structure_relaxed_by_dft": {"cubic_cell_side_angstrom": 10.75, "positions_angstrom": {"Ge": [[9.649, 9.14, 2.702], [2.386, 5.936, 0.41], [2.579, 1.677, 7.489], [9.799, 3.415, 9.052], [3.163, 8.718, 10.323], [7.343, 2.474, 1.024]], "O": [[6.972, 9.753, 8.359], [10.219, 7.555, 2.175], [3.905, 6.39, 4.709], [2.246, 1.788, 5.754], [5.333, 0.88, 8.984], [2.545, 7.134, 9.923], [6.888, 6.993, 4.866], [9.777, 7.45, 5.089], [5.349, 8.216, 3.088], [0.742, 3.643, 8.859], [8.721, 2.393, 2.127], [0.884, 5.046, 0.286], [3.281, 9.689, 3.672], [7.445, 2.298, 4.56], [5.74, 4.424, 8.627], [1.707, 10.1, 5.602], [4.691, 9.125, 9.662], [2.409, 6.458, 2.041], [6.499, 3.912, 0.421], [9.355, 1.778, 8.514], [3.497, 4.613, 10.689], [3.053, 4.124, 5.908], [1.32, 1.157, 8.56], [4.987, 1.502, 5.774], [1.171, 8.745, 7.613], [3.616, 0.236, 7.32], [7.32, 8.891, 10.732], [9.509, 10.523, 1.666], [1.695, 7.66, 4.991], [7.897, 6.387, 1.662], [1.788, 9.768, 10.047], [0.552, 5.973, 6.946], [2.709, 3.475, 2.099], [3.31, 3.016, 8.363], [5.65, 4.689, 6.037], [9.023, 6.86, 10.052], [9.75, 4.946, 2.716], [5.296, 10.484, 1.127], [4.968, 9.656, 5.844], [10.217, 10.52, 6.884], [3.57, 1.364, 3.637], [0.299, 2.176, 0.362], [7.566, 10.422, 5.927], [1.301, 4.943, 4.423], [9.043, 5.042, 5.25], [4.683, 3.718, 3.792], [10.344, 9.791, 4.186], [0.273, 2.472, 3.448], [3.397, 6.084, 7.446], [8.803, 4.538, 8.088], [5.124, 5.843, 2.35], [8.99, 4.097, 10.551], [1.392, 0.311, 2.097], [3.256, 8.889, 1.332], [9.698, 9.619, 9.518], [9.692, 2.372, 5.765], [5.952, 6.533, 10.51], [7.486, 6.807, 8.064], [6.009, 0.124, 3.637], [7.99, 8.607, 3.107], [5.83, 2.266, 2.059], [7.247, 4.714, 3.594], [9.45, 8.168, 7.371], [7.413, 1.122, 10.702], [7.04, 1.725, 7.272], [3.182, 1.544, 0.312]], "Ta": [[8.809, 1.145, 6.772], [3.348, 0.058, 5.226], [8.299, 8.341, 8.975], [0.19, 8.852, 5.825], [10.626, 1.327, 1.936], [5.741, 1.934, 4.039], [5.692, 5.532, 4.349], [5.791, 0.296, 7.245], [6.147, 10.447, 10.258], [2.073, 5.937, 5.852], [0.548, 10.114, 8.671], [4.324, 4.501, 7.413]], "Zr": [[8.671, 6.45, 3.672], [9.114, 3.408, 4.046], [9.846, 5.814, 0.903], [6.555, 9.189, 4.57], [3.419, 0.225, 1.844], [3.328, 7.729, 3.25], [6.376, 7.566, 1.355], [9.27, 6.145, 6.888], [2.291, 3.237, 4.075], [4.66, 4.02, 1.634], [7.21, 5.265, 9.617], [2.033, 3.021, 10.382]]}}, "run_times": ["melt and quench on the learned potential PET-MAD-S 1.6, 6 runs (96 atoms): 7,185 to 11,052 s each on 4 vCPUs (AMD EPYC).", "r²SCAN+rVV10 relaxation in VASP, 6 runs (96 atoms): 787 to 2,056 s each on 16 vCPUs (AMD EPYC, Intel Xeon).", "r²SCAN response to a field in VASP, 4 runs (96 atoms): 1,198 to 2,795 s each on 16 vCPUs (AMD EPYC, Intel Xeon).", "r²SCAN+rVV10 force constants in VASP, 4 runs (96 atoms): 597 to 1,099 s each on 16 vCPUs (AMD EPYC, Intel Xeon).", "r²SCAN+rVV10 elastic constants in VASP, 6 runs (96 atoms): 1,312 to 2,563 s each on 16 vCPUs (AMD EPYC, Intel Xeon).", "HSE06 levels in VASP, 4 runs (96 atoms): 140 to 295 s each on 16 vCPUs (AMD EPYC).", "r²SCAN optical spectrum in VASP, 4 runs (96 atoms): 374 to 1,160 s each on 16 vCPUs (AMD EPYC, Intel Xeon)."]}